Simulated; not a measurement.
{"formula": "Rb2MnBrCl5", "space_group": "I4mm", "property": "relaxed structure and formation energy", "method": {"name": "r²SCAN+U+rVV10 (U = 1.7 eV on Mn)", "program": "dft", "known_error": "On oxides and halides with a U in our tests, it missed measured formation enthalpies by 0.03 eV per atom and volumes by 2% on average. Its competing phases and elements may have used any of our builds. Put on one zero, their energies agreed within 0.13 meV per atom in nine of ten, but about one magnetic run in fifty ended in another state."}, "notes": ["A learned potential took the relaxation's first steps, and DFT finished it. No distortion of lower symmetry was looked for, except any that an order of spins or orbitals brings, so the crystal may be unstable against one.", "The hull is built from a list of measured and predicted phases of these elements, in the same method. Most of those were relaxed by a learned potential and then loosely by DFT, which in a few left the potential's cell as it was.", "The energies of the metals with a U, and of O₂, F₂ and Cl₂, each have a shift that is fitted to measured formation enthalpies.", "A label such as Cl1 counts that element's sites, in the structure's order.", "The formation energy is relative to bcc Rb, Mn's fitted energy, solid Br₂ and Cl₂'s fitted energy.", "Our list of phases has no other structure of this formula, so none was compared.", "Its gap is called direct or indirect in the zone of the magnetic cell, which is twice as large as the crystal's primitive cell and folds its bands.", "In our tests on five chlorides and bromides, the gap in r²SCAN with a U was up to 1.5 eV too narrow.", "r²SCAN+U+rVV10 can choose the wrong magnetic order, or give one to a crystal that really has none."], "structure": {"cell": {"a": 7.002, "c": 9.784}, "sites": [["Rb", "4b", 0, 0.5, 0], ["Mn", "2a", 0, 0, 0.2479], ["Br", "2a", 0, 0, 0.4996], ["Cl", "2a", 0, 0, 0.0123], ["Cl", "8c", 0.2316, 0.2316, 0.2504]], "relaxed_in": "r²SCAN+U+rVV10 (U = 1.7 eV on Mn)", "before_relaxation": {"source": "a calculated one from the Alexandria database", "space_group": "I4mm", "cell": {"a": 7.266, "c": 10.146}, "sites": [["Rb", "4b", 0, 0.5, 0], ["Mn", "2a", 0, 0, 0.2477], ["Br", "2a", 0, 0, 0.4917], ["Cl", "2a", 0, 0, 0.0213], ["Cl", "8c", 0.223, 0.223, 0.25]]}}, "values": {"formation_energy_eV_per_atom": -1.612, "energy_above_hull_meV_per_atom": 21, "band_gap_eV": 0.9, "gap_is_direct": false, "least_direct_gap_eV": 0.95, "density_g_per_cm3": 3.34, "volume_Å3_per_atom": 26.65, "magnetic_order": "antiferromagnetic", "kind_of_order_is_decided_in_this_method": true, "net_moment_μB_per_formula_unit": 0.0, "dimensions_of_bonding": 3, "is_polar": true, "nearest_neighbours_Å": {"Mn–Cl": 2.29, "Mn–Br": 2.46, "Rb–Cl": 3.48}, "neighbours": {"Rb": "10 Cl (4 at 3.48, 4 at 3.49 and 2 at 3.50 Å) and 2 Br at 3.50 Å [RbCl₁₀Br₂ cuboctahedron]", "Mn": "5 Cl (4 at 2.29 and 1 at 2.30 Å) and 1 Br at 2.46 Å [MnCl₅Br octahedron]", "Br": "1 Mn at 2.46 Å and 4 Rb at 3.50 Å", "Cl1": "1 Mn at 2.30 Å and 4 Rb at 3.50 Å", "Cl2": "1 Mn at 2.29 Å and 4 Rb (2 at 3.48 and 2 at 3.49 Å)"}, "lowest_mixture_of_other_formulas": [{"formula": "Rb4Mn3Cl12", "space_group": "Cmmm", "share_of_atoms": 0.528, "formation_energy_eV_per_atom": -1.812, "structure_is_from": "our own calculations"}, {"formula": "Rb2MnCl6", "space_group": "Fm-3m", "share_of_atoms": 0.25, "formation_energy_eV_per_atom": -1.671, "structure_is_from": "the Materials Project"}, {"formula": "RbBr2Cl", "space_group": "Pnma", "share_of_atoms": 0.222, "formation_energy_eV_per_atom": -1.162, "structure_is_from": "our own calculations"}], "energy_above_that_mixture_meV_per_atom": 21}, "notes_on_the_results": {"notes": ["Occupations of the d shells' natural orbitals, out of 1 for each spin, with U = 1.7 eV on Mn: Mn, majority 1.00 × 3, 0.68, 0.64 and minority 0.31 × 2, 0.09 × 3."]}, "run_times": {"relaxation_and_ground_state": ["The learned potential PET-OMat, first guess at the structure, which DFT may not use (9 atoms): 7 s on 4 vCPUs (Intel Xeon).", "r²SCAN+U+rVV10 single point, 8 runs (spin-polarised): from 15 s (9 atoms, 75 k-points, light settings) to 33 s (9 atoms, 6×6×6 k-mesh) on 4 vCPUs (Intel Xeon), summing to 3.0 min.", "r²SCAN+U+rVV10 single point, 3 runs (18 atoms, spin-polarised): from 15 s (48 k-points, light settings) to 31 s (64 k-points, light settings) on 16 vCPUs (Intel Xeon), summing to 62 s.", "r²SCAN+U+rVV10 relaxation, 2 runs (9 atoms, 75 k-points, spin-polarised): 5 s (6 steps) and 13 s (2 steps) on 16 vCPUs.", "r²SCAN+U+rVV10 single point with band energies, 2 runs (18 atoms, 96 k-points, spin-polarised): 26 s (bands at 6 k-points) and 31 s (bands at 39 k-points) on 16 vCPUs (Intel Xeon).", "Together these used 49 vCPU-minutes."]}}